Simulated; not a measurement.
{"formula": "CdH2SBr2", "space_group": "Cmc2_1", "property": "Bader charges", "method": {"name": "r²SCAN+rVV10, with Bader's analysis of the density", "program": "our DFT code", "known_error": "In our tests on over 100 crystals, our DFT code's and VASP's mean charges of an element differed by 0.01 e in the median, and by about 0.3 e at most, in perchlorates, where our DFT code's match a calculation with all the electrons."}, "notes": ["A Bader charge is not an oxidation state: in a salt it's usually smaller, and in an alloy it also counts how the atoms share the space.", "Our own script averages the atoms' charges, and gives any maximum of the density on a bond between two like atoms of a non-metal or metalloid to those atoms.", "The remaining notes are on the crystal's structure and ground state.", "The gap in r²SCAN+rVV10 is typically 20 to 30% too narrow, by our tests."], "values": {"mean_charges_e": {"Cd": 1.03, "H": 0.09, "S": -0.06, "Br": -0.57}, "mean_basin_volumes_Å3": {"Cd": 18.5, "H": 5.5, "S": 26.6, "Br": 36.1}}, "structure": {"cell": {"a": 10.815, "b": 7.266, "c": 6.534}, "sites": [["Cd", "4a", 0, 0.1032, 0], ["H", "8b", 0.0909, 0.321, 0.3744], ["S", "4a", 0, 0.3856, 0.2505], ["Br", "8b", 0.1671, 0.1279, 0.6931]], "relaxed_in": "r²SCAN+rVV10", "starting_structure": "a calculated one from the Alexandria database"}, "ground_state": {"method": "r²SCAN+rVV10", "program": "our DFT code", "energy_above_hull_meV_per_atom": 39, "magnetic_order": "none"}, "run_times": {"this_property": ["Our DFT code, r²SCAN+rVV10 single point with Bader charges (12 atoms, 150 k-points): 38 s on 4 vCPUs (Intel Xeon)."]}}